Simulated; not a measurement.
{"formula": "RbBa3SbO6", "space_group": "R-3c", "property": "spin–orbit splittings at the band edges", "method": {"name": "r²SCAN with spin–orbit coupling", "program": "dft", "known_error": "In our tests on 11 semiconductors with no atom heavier than tellurium, r²SCAN's split-off energies were typically 5% under the measured ones (in Carrier and Wei, arXiv:cond-mat/0403409), while its gaps are usually too narrow, and its spin splittings have had only one test against measurement (Sakano et al., arXiv:1205.3005)."}, "notes": ["The bands, and so the gap, were made self-consistent with spin–orbit coupling, with no atom moved.", "The crystal has an inversion, which with time reversal keeps every level twofold, so no band's spins are split.", "Coordinates of k are in the reciprocal axes of the conventional cell.", "The remaining notes are on the crystal's structure and ground state.", "The gap in r²SCAN is typically 20 to 30% too narrow, by our tests."], "structure": {"cell": {"a": 10.171, "c": 13.217}, "sites": [["Rb", "6a", 0, 0, 0.25], ["Ba", "18e", 0.3572, 0, 0.25], ["Sb", "6b", 0, 0, 0], ["O", "36f", 0.0197, 0.1745, 0.4134]], "relaxed_in": "r²SCAN", "starting_structure": "a guess, made by putting other elements into another crystal's structure, and relaxing or resizing it with learned potentials"}, "values": {"r²SCAN_gap_without_the_coupling_eV": 3.27, "r²SCAN_gap_with_the_coupling_eV": 3.28, "valence_top_at": "zone-boundary point k = (0, 0.5, 1)", "conduction_bottom_at": "Γ", "valence_spin_splitting_meV": 0, "valence_spin_splitting_coefficient_α_eV_Å": 0, "conduction_spin_splitting_meV": 0, "conduction_spin_splitting_coefficient_α_eV_Å": 0}, "ground_state": {"method": "r²SCAN", "program": "dft", "energy_above_hull_meV_per_atom": 0, "magnetic_order": "none"}, "notes_on_the_results": {"notes": ["Without the coupling, neither edge is a threefold level that lies clear of the other bands, so no split-off energy is given."]}, "run_times": {"this_property": ["r²SCAN+SOC single point with band energies (22 atoms, 3×3×3 k-mesh, with a search for the band edges over many further k-points): 18 s on 16 vCPUs (Intel Xeon)."]}}